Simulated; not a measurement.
{"formula": "LaCuGeF", "space_group": "P4/nmm", "property": "Bader charges", "method": {"name": "r²SCAN, with Bader's analysis of the density", "program": "our DFT code", "known_error": "In our tests on over 100 crystals, our DFT code's and VASP's mean charges of an element differed by 0.01 e in the median, and by about 0.3 e at most, in perchlorates, where our DFT code's match a calculation with all the electrons."}, "notes": ["A Bader charge is not an oxidation state: in a salt it's usually smaller, and in an alloy it also counts how the atoms share the space.", "Our own script averages the atoms' charges, and gives any maximum of the density on a bond between two like atoms of a non-metal or metalloid to those atoms.", "Electrons between the atoms, as in an electride, count as an atom's unless the density has a maximum there."], "structure": {"origin_choice": 2, "cell": {"a": 4.139, "c": 8.256}, "sites": [["La", "2c", 0.25, 0.25, 0.3101], ["Cu", "2a", 0.75, 0.25, 0], ["Ge", "2c", 0.25, 0.25, 0.8481], ["F", "2b", 0.75, 0.25, 0.5]], "relaxed_in": "r²SCAN", "starting_structure": "a calculated one from the Alexandria database"}, "values": {"mean_charges_e": {"La": 1.85, "Cu": -0.21, "Ge": -0.78, "F": -0.85}, "mean_basin_volumes_Å3": {"La": 20.4, "Cu": 14.2, "Ge": 22.9, "F": 13.2}}, "ground_state": {"method": "r²SCAN", "program": "our DFT code", "energy_above_hull_meV_per_atom": 61, "magnetic_order": "none"}, "run_times": {"this_property": ["Our DFT code, r²SCAN single point with Bader charges (8 atoms, 576 k-points): 39 s on 4 vCPUs (Intel Xeon)."]}}